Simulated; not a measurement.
{"material": "Ccce AuSn₄(010) on Pm-3m TmMg(111)", "family": "joints between two conductors", "design": {"substrate": "TmMg", "film": "AuSn4", "fit": 1}, "method": "One abrupt interface between two stoichiometric slabs in vacuum, at 0 K, with the film strained to the substrate. Indices are on the axes of each space group's standard setting. Each crystal was relaxed beforehand in r²SCAN+rVV10 in VASP. The learned potential PET-MAD ranked its faces and endings, and with D3 chose the arrangement, and but for magnetic metals and some other magnets set the film's thinning and inner displacements and each slab's far face, which DFT holds as they are. r²SCAN+rVV10 in our DFT code (PAW, 480 eV, dipole correction) relaxed up to 6 Å on each side of the interface, and the same atoms of each slab alone, for up to three pairs of endings. The values are those of the pair with the highest work of separation less the cost of its two cuts, which is the potential's less what the bare slabs gain in DFT.", "check_against_measurements": {"summary": "The works were compared with published values for 30 pairs. The 6 pairs of solid elements, whose values rest on estimated surface energies, were 0.27 J/m² off (root mean square), but the 24 of a metal on a carbide, nitride or boride, mostly measured as liquid drops and then raised by 28% (the median by which the solid metals' calculated surface energies exceed their liquids' measured surface tensions), were 1.3 J/m² too high on average, and their differences hardly beat predicting none (1.15 against 1.26 J/m²). The work functions of 41 faces, nearly all of elements, were 0.31 eV off, and 0.11 eV too low on average. Works between other compounds, and the distance, are unchecked. About a fifth of the library was added after this comparison: most of its magnets, ordered alloys and semimetals, every crystal of over 24 atoms, and those with Pr, Nd or a noble gas.", "properties": {"work of separation": {"bar": "missed, with an error in a change of 1.18 J/m², against a bar of 0.45 and 1.44 for predicting no change", "least_change_taken_as_resolved": "1.45 J/m²"}, "contact potential": {"bar": "missed, with an error in a change of 0.41 eV, against a bar of 0.30 and 0.82 for predicting no change", "least_change_taken_as_resolved": "0.45 eV"}}}, "known_limit": "Where our DFT code holds a lanthanide's 4f shell in the core, it uses pslibrary's PAW files with an added f projector. That projector was set by agreement with VASP, so a repeat in VASP isn't wholly independent.", "warnings": ["The 4f electrons of Tm are held in the core, as for a trivalent atom, by pslibrary's PAW files with an added f projector that was set by agreement with VASP.", "Nothing tests how far the two crystals would react in time, or whether this interface could be grown. Other faces, endings or oxygen contents can give very different values."], "caution": "Some of these results are doubtful; see the notes after them.", "substrate": {"formula": "TmMg", "space_group": "Pm-3m", "lattice_lengths_A": [3.736, 3.736, 3.736], "face": "(111)", "cells_in_the_ending": 1, "outer_planes_before_relaxing": "Tm, Mg at 1.1 Å, Tm at 2.2 Å", "on_the_relaxed_bare_face": "each element's outermost atom lies at a depth of 0.0 Å for Tm and 1.0 Å for Mg", "bare_work_function_eV": 2.89}, "film": {"formula": "AuSn4", "space_group": "Ccce", "lattice_lengths_A": [6.533, 11.803, 6.516], "face": "(010)", "cells_in_the_ending": 1, "outer_planes_before_relaxing": "Au, Sn₄ at 1.5 Å (the cut goes through a plane of Au₂, and leaves it partly filled, with Au)", "on_the_relaxed_bare_face": "each element's outermost atom lies at a depth of 0.0 Å for Au and 0.7 Å for Sn", "note": "The lattice lengths are the unstrained crystal's, and the bare levels the strained film's.", "bare_work_function_eV": 4.2}, "fit": "3 cells of AuSn₄(010) on 5 of TmMg(111), with [101] along [1-21], in 120.9 Å² and 120 atoms; the film is strained by −0.8% and −4.6% in the plane and +3.2% along its normal", "values": {"work_of_separation_J_per_m2": 2.69, "shortest_distance_across_A": 2.66, "contact_potential_eV": 1.3}, "standard_errors": {}, "definitions": {"work_of_separation_J_per_m2": "The energy to part the interface into two relaxed slabs, with the film still strained.", "shortest_distance_across_A": "The shortest distance between an atom of the substrate and one of the film.", "contact_potential_eV": "The film's work function less the substrate's, on the bare faces that join."}, "search": ["the learned potential PET-MAD, with D3's dispersion, relaxed 32 placings of 2 pairs of endings, and has a work of separation of 2.65 J/m² for this one", "TmMg ends, before relaxing and in one cell of its face, in Tm, Mg at 1.1 Å, Tm at 2.2 Å", "AuSn₄ ends, before relaxing and in one cell of its face, in Au, Sn₄ at 1.5 Å (the cut goes through a plane of Au₂, and leaves it partly filled, with Au)", "the potential has no spin, and was given Y in place of Tm"], "other_endings": ["in the same DFT with TmMg ending in Mg, Tm at 1.1 Å, Mg at 2.2 Å, which ranks 0.58 J/m² behind: contact potential +0.64 eV and work of separation 2.11 J/m², with a bare work function of 3.56 eV for TmMg and Au–Mg nearest across (its joined cell's furthest atom, of Sn, moved 2.75 Å; less sure, for a rearranged joined cell and a rearranged bare slab)"], "bonding": "shortest distance across 2.66 Å (Au–Mg, the film's atom first); contacts within 1.17 times their covalent radii and 0.7 Å of both atoms' shortest: Au–Mg 2.5 per nm² at 2.66–2.91 Å, Au–Tm 9.1 per nm² at 2.77–3.19 Å, Sn–Tm 19.0 per nm² at 2.95–3.51 Å, Sn–Mg 3.3 per nm² at 3.18–3.20 Å", "structure": {"cell_A": [[0.0, 9.152, 0.0], [-13.209, -4.576, 0.0], [0.0, 0.0, 38.4]], "symbols": "Mg Tm Mg Tm Mg Tm Mg Tm Mg Tm Mg Tm Mg Tm Mg Tm Mg Tm Mg Tm Mg Tm Mg Tm Mg Tm Mg Tm Mg Tm Mg Tm Mg Tm Mg Tm Mg Tm Mg Tm Mg Tm Mg Tm Mg Tm Mg Tm Mg Tm Mg Tm Mg Tm Mg Tm Mg Tm Mg Tm Au Sn Sn Sn Sn Sn Sn Sn Sn Au Au Sn Sn Sn Sn Sn Sn Sn Sn Au Au Sn Sn Sn Sn Sn Sn Sn Sn Au Au Sn Sn Sn Sn Sn Sn Sn Sn Au Au Sn Sn Sn Sn Sn Sn Sn Sn Au Au Sn Sn Sn Sn Sn Sn Sn Sn Au", "substrate_atoms": 60, "positions_from_the_learned_potential_A": [[-10.57, 3.04, 7.2], [-7.93, 1.52, 8.25], [-10.57, -0.01, 9.05], [-10.57, 3.05, 10.27], [-7.92, 1.52, 11.44], [-10.57, -0.0, 12.5], [-10.57, 3.05, 13.57], [-7.93, 1.51, 14.71], [-10.58, 0.06, 15.95], [-10.58, 3.16, 16.74], [-8.27, 1.53, 18.03], [-11.06, -0.07, 19.37], [-5.28, 3.04, 7.2], [-2.64, 1.52, 8.25], [-5.28, -0.01, 9.05], [-5.29, 3.05, 10.27], [-2.64, 1.52, 11.44], [-5.28, -0.0, 12.5], [-5.28, 3.05, 13.57], [-2.65, 1.56, 14.73], [-5.27, -0.01, 15.9], [-5.33, 3.02, 16.89], [-2.84, 1.47, 18.17], [-5.79, 0.05, 19.43], [-7.93, -1.53, 7.2], [-5.29, 6.09, 8.25], [-7.93, 4.57, 9.05], [-7.93, -1.53, 10.27], [-5.28, 6.1, 11.44], [-7.93, 4.58, 12.5], [-7.93, -1.53, 13.57], [-5.28, 6.09, 14.71], [-7.92, 4.57, 15.89], [-7.88, -1.56, 16.88], [-4.93, 6.11, 18.04], [-7.43, 4.62, 19.42], [-0.0, 3.04, 7.2], [-10.57, -3.06, 8.25], [-0.0, 9.15, 9.05], [-0.0, 3.05, 10.27], [-10.56, -3.05, 11.44], [0.0, 0.0, 12.5], [0.0, 3.05, 13.57], [-10.56, -3.01, 14.73], [-13.2, 4.5, 15.71], [-13.2, -1.63, 16.79], [-10.35, -3.1, 18.17], [-13.2, -4.43, 19.03], [-2.64, 7.62, 7.2], [-0.0, 6.09, 8.25], [-2.64, 4.57, 9.05], [-2.64, 7.62, 10.27], [-13.21, 1.52, 11.44], [-2.64, 4.58, 12.5], [-2.64, 7.63, 13.57], [-0.0, 6.06, 14.59], [-2.62, 4.63, 15.95], [-2.61, 7.72, 16.75], [-13.2, 1.58, 17.63], [-2.13, 4.51, 19.36], [-4.38, 6.83, 31.2], [-4.95, 4.33, 30.54], [-3.82, 0.17, 30.53], [-6.27, 1.73, 30.6], [-2.49, 2.78, 30.59], [-4.4, 5.3, 27.79], [-4.35, -0.8, 27.78], [-5.89, 2.25, 27.7], [-2.87, 2.26, 27.7], [-2.17, -0.04, 26.08], [-6.58, -0.04, 26.14], [-7.32, 2.31, 24.56], [-1.51, 2.29, 24.33], [-4.32, 3.98, 24.36], [-4.36, 0.92, 24.69], [-6.57, 2.32, 21.74], [-2.03, 1.93, 21.23], [-4.26, 5.19, 21.51], [-4.24, -0.17, 22.03], [-4.75, 3.0, 19.68], [-13.19, -2.32, 31.2], [-0.54, 8.91, 30.54], [-12.62, 0.17, 30.53], [-1.86, 6.3, 30.6], [-11.3, 2.78, 30.59], [-13.21, -3.86, 27.79], [-13.16, -0.8, 27.78], [-1.48, 6.83, 27.7], [-11.67, 2.26, 27.7], [-10.98, -0.04, 26.08], [-2.17, 4.54, 26.14], [-2.86, 6.96, 24.1], [-10.31, 2.38, 24.12], [-13.17, 3.69, 24.67], [-13.2, 0.71, 24.51], [-2.81, 7.64, 19.77], [-10.4, 3.06, 19.77], [-13.21, 4.35, 21.96], [-0.01, 4.19, 21.79], [-13.19, 1.99, 20.29], [-8.78, 2.25, 31.2], [-9.35, -0.25, 30.54], [-8.22, 4.75, 30.53], [-10.67, -2.85, 30.6], [-6.89, -1.79, 30.59], [-8.8, 0.72, 27.79], [-8.76, 3.78, 27.78], [-10.29, -2.33, 27.7], [-7.27, -2.32, 27.7], [-6.58, 4.54, 26.08], [-10.98, 4.54, 26.14], [-11.66, -2.3, 24.34], [-5.84, 6.91, 24.56], [-8.83, -0.6, 24.34], [-8.82, 5.49, 24.69], [-11.18, -2.65, 21.23], [-6.61, -2.26, 21.74], [-8.92, 0.62, 21.5], [-8.95, 4.4, 22.03], [-8.44, -1.59, 19.68]], "relaxed_positions_A": [[-10.57, 3.04, 7.2], [-7.93, 1.52, 8.25], [-10.57, -0.01, 9.05], [-10.57, 3.05, 10.27], [-7.92, 1.52, 11.44], [-10.57, 0.0, 12.5], [-10.57, 3.05, 13.57], [-7.93, 1.51, 14.67], [-10.59, 0.04, 15.88], [-10.57, 3.17, 16.7], [-8.29, 1.46, 17.97], [-11.06, -0.09, 19.3], [-5.28, 3.04, 7.2], [-2.64, 1.52, 8.25], [-5.28, -0.01, 9.05], [-5.29, 3.05, 10.27], [-2.64, 1.52, 11.44], [-5.28, 0.0, 12.5], [-5.28, 3.05, 13.57], [-2.64, 1.55, 14.69], [-5.26, -0.01, 15.79], [-5.38, 2.99, 16.78], [-2.84, 1.51, 18.04], [-5.74, 0.02, 19.26], [-7.93, -1.53, 7.2], [-5.29, 6.09, 8.25], [-7.93, 4.57, 9.05], [-7.93, -1.53, 10.27], [-5.28, 6.1, 11.44], [-7.93, 4.58, 12.5], [-7.93, -1.53, 13.57], [-5.27, 6.09, 14.68], [-7.94, 4.57, 15.79], [-7.81, -1.59, 16.78], [-4.92, 6.04, 17.97], [-7.48, 4.61, 19.26], [-0.0, 3.04, 7.2], [-10.57, -3.06, 8.25], [-0.0, 9.15, 9.05], [-0.0, 3.05, 10.27], [-10.56, -3.05, 11.44], [0.0, 0.0, 12.5], [0.0, 3.05, 13.57], [-10.57, -3.02, 14.69], [-13.21, 4.5, 15.65], [-13.21, -1.64, 16.75], [-10.37, -3.05, 18.03], [-13.2, -4.45, 18.89], [-2.64, 7.62, 7.2], [-0.0, 6.09, 8.25], [-2.64, 4.57, 9.05], [-2.64, 7.62, 10.27], [-13.21, 1.52, 11.44], [-2.64, 4.58, 12.5], [-2.64, 7.63, 13.57], [-0.0, 6.07, 14.54], [-2.62, 4.61, 15.87], [-2.62, 7.74, 16.69], [-13.2, 1.57, 17.57], [-2.16, 4.48, 19.28], [-4.38, 6.87, 31.08], [-4.95, 4.37, 30.42], [-3.82, 0.22, 30.41], [-6.27, 1.77, 30.48], [-2.49, 2.83, 30.47], [-4.4, 5.34, 27.67], [-4.36, -0.75, 27.66], [-5.89, 2.29, 27.58], [-2.87, 2.3, 27.58], [-2.18, 0.01, 25.96], [-6.58, 0.01, 26.02], [-7.33, 2.32, 24.46], [-1.5, 2.31, 24.28], [-4.34, 3.94, 24.28], [-4.37, 0.9, 24.54], [-6.57, 2.3, 21.58], [-2.03, 1.94, 21.09], [-4.27, 5.16, 21.43], [-4.27, -0.15, 21.86], [-4.81, 3.07, 19.5], [-13.19, -2.28, 31.08], [-0.54, 8.95, 30.42], [-12.62, 0.22, 30.41], [-1.86, 6.35, 30.48], [-11.3, 2.83, 30.47], [-13.21, -3.81, 27.67], [-13.16, -0.75, 27.66], [-1.48, 6.87, 27.58], [-11.67, 2.3, 27.58], [-10.98, 0.01, 25.96], [-2.17, 4.58, 26.02], [-2.81, 6.91, 24.16], [-10.35, 2.34, 24.16], [-13.16, 3.74, 24.54], [-13.2, 0.76, 24.37], [-2.73, 7.62, 19.68], [-10.47, 3.02, 19.69], [-13.19, 4.42, 21.82], [-0.0, 4.19, 21.67], [-13.21, 1.99, 20.2], [-8.78, 2.3, 31.08], [-9.35, -0.2, 30.42], [-8.22, 4.79, 30.41], [-10.67, -2.8, 30.48], [-6.89, -1.75, 30.47], [-8.8, 0.76, 27.67], [-8.76, 3.82, 27.66], [-10.29, -2.28, 27.58], [-7.27, -2.28, 27.58], [-6.58, 4.58, 25.96], [-10.98, 4.58, 26.02], [-11.66, -2.28, 24.28], [-5.84, 6.93, 24.44], [-8.8, -0.65, 24.27], [-8.82, 5.49, 24.55], [-11.16, -2.63, 21.09], [-6.63, -2.29, 21.57], [-8.91, 0.57, 21.43], [-8.92, 4.44, 21.88], [-8.39, -1.5, 19.49]], "largest_force_eV_per_A": 0.035}, "notes_on_the_results": {"warnings": ["The joined cell has rearranged, moving an atom of Sn in AuSn₄ by 2.4 Å, and another search could end elsewhere.", "In the joined cell, through much of the slab of AuSn₄, some distances between neighbours have changed by about 0.5 Å beyond any strain, so it may no longer have the structure that is named."]}, "run_times": ["structure search with the learned potential PET-MAD and D3 (120 atoms): 234 s on 16 vCPUs (AMD EPYC).", "r²SCAN+rVV10 relaxation of a slab in our DFT code, 5 runs (60 to 120 atoms): 65 to 676 s each on 16 vCPUs (Intel Xeon).", "r²SCAN+rVV10 single point of a slab in our DFT code, 5 runs (60 to 120 atoms): 68 to 471 s each on 16 vCPUs (Intel Xeon)."]}